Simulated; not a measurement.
{"formula": "Nb4C2AsP", "space_group": "P-6m2", "property": "plasma frequency and Fermi velocity", "method": {"name": "r²SCAN", "program": "The DFT code and BoltzTraP2 26.3.1", "known_error": "In our tests on 28 metals, its plasma frequencies missed the measured ones by 13% in the median and were mostly too high, most of all in the magnets Fe and FeSn, at 1.7 and 2.6 times the measured."}, "notes": ["BoltzTraP2 interpolated the bands from 176 irreducible k-points. The sums over the Fermi surface are at 300 K, without spin–orbit coupling. The plasma frequency is Drude's, unscreened. All electrons are taken to have one mean free path λ, which isn't calculated. Correlations that make electrons heavier are left out."], "values": {"plasma_frequency_eV": 5.07, "rms_fermi_velocity_1e5_m_per_s": 6.24, "resistivity_times_mean_free_path_1e-16_ohm_m2": 12.5, "lowest_plasma_frequency_eV": 4.88, "highest_plasma_frequency_eV": 5.44, "resistivity_times_mean_free_path_along_best_axis_1e-16_ohm_m2": 11.5, "resistivity_times_mean_free_path_along_worst_axis_1e-16_ohm_m2": 13.1}, "structure": {"cell": {"a": 3.321, "c": 11.736}, "sites": [["Nb", "2g", 0, 0, 0.3528], ["Nb", "2h", "1/3", "2/3", 0.159], ["C", "2i", "2/3", "1/3", 0.254], ["As", "1a", 0, 0, 0], ["P", "1d", "1/3", "2/3", 0.5]], "relaxed_in": "r²SCAN", "starting_structure": "a calculated one from the Open Quantum Materials Database"}, "ground_state": {"method": "r²SCAN", "program": "dft", "energy_above_hull_meV_per_atom": 6, "magnetic_order": "none"}, "notes_on_the_results": {"notes": ["The plasma frequency is 4.88 eV in the ab plane and 5.44 along c, with a root mean square of 5.07. On their own k-mesh, these sums have 0.35 states per eV and atom at the Fermi level.", "The resistivity times λ is 13.1 × 10⁻¹⁶ Ω m² in the ab plane and 11.5 along c, with a harmonic mean of 12.5."]}, "run_times": {"this_property": ["r²SCAN single point with band energies, 2 runs (8 atoms, 576 k-points): 17 s (bands at 72 k-points) and 21 s (bands at 176 k-points) on 4 vCPUs (AMD EPYC).", "r²SCAN single point with band energies (8 atoms, 576 k-points, bands at 320 k-points): 13 s on 16 vCPUs (AMD EPYC).", "BoltzTraP2, band interpolation and Boltzmann transport, 2 runs (8 atoms, 4 bands): 5 s (176 irreducible k-points) and 6 s (72 irreducible k-points) on 4 vCPUs (AMD EPYC).", "Together these used 6.7 vCPU-minutes."]}}